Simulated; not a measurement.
{"formula": "Tl3InF6", "space_group": "Fm-3m", "property": "orbital make-up of the electronic states", "method": {"name": "r²SCAN, with Löwdin's projections of the states", "program": "our DFT code", "known_error": "In our tests on 61 crystals, our DFT code and VASP agreed within 0.05 eV on a centre and 1 point on a share nine times in ten, but another choice of orbitals often changes a share by 10 to 60% of itself, and typically moves a centre by 0.1 eV, or by 0.3 for an early metal's d and 0.7 for a metal's p."}, "notes": ["Our DFT code projects the states on free atoms' orbitals, made orthogonal by Löwdin's method, and our own script averages over energy, so counts and shares are approximate.", "A shell's centre is the mean energy of the middle 80% of its filled states, over all its element's atoms, and its marks are the means around their 10% and 90% points. Its count includes its share of the bonds, so a formally empty shell has one too.", "What a shell has below the lowest energy that is counted, as in the 2s bands of N, O and F, is left out, so its count can be short.", "Energies are from the valence-band top, and states are counted down to −12 eV, or −17 for Tl 6s and In 5s. A shell may have gaps between its marks, so its centre is a mean and needn't be a level. Weight in a distant band can pull a mark far out, and the centre too.", "The shares of the highest filled and the lowest empty state are means over any states that are degenerate with them. Those within 0.3 eV can differ, since a flatter band nearby can outweigh that state.", "The rest of the states lies in shells that aren't named, such as most elements' outer s, or in no orbital, as between the atoms.", "These states are calculated without spin–orbit coupling, which would split In 5p and Tl 6p.", "The remaining notes are on the crystal's structure and ground state.", "Without spin–orbit coupling, the gap in r²SCAN of a halide of Tl or Pb is typically about 10% too narrow.", "With spin–orbit coupling a gap in r²SCAN is usually too narrow, so it needn't be nearer the real one than the gap without."], "values": {"filled_shells": {"Tl 6s": {"electrons_per_atom": 1.8, "centre_eV": -3.39, "lower_mark_eV": -5.1, "upper_mark_eV": -0.3}, "Tl 6p": {"electrons_per_atom": 0.4, "centre_eV": -3.79, "lower_mark_eV": -5.1, "upper_mark_eV": -2.1}, "In 5s": {"electrons_per_atom": 0.4, "centre_eV": -5.89, "lower_mark_eV": -6.4, "upper_mark_eV": -4.0}, "In 5p": {"electrons_per_atom": 0.6, "centre_eV": -4.49, "lower_mark_eV": -5.0, "upper_mark_eV": -3.0}, "F 2p": {"electrons_per_atom": 5.6, "centre_eV": -3.26, "lower_mark_eV": -4.9, "upper_mark_eV": -2.5}}, "shares_within_0.3_eV_of_the_valence_band_top_percent": {"Tl 6s": 50, "F 2p": 40, "Tl 6p": 5, "In 5p": 1, "the rest": 4}, "shares_within_0.3_eV_of_the_conduction_band_bottom_percent": {"Tl 6p": 79, "F 2p": 7, "In 5s": 4, "Tl 6s": 2, "the rest": 8}, "shares_of_the_highest_filled_state_percent": {"Tl 6s": 44, "F 2p": 44, "Tl 6p": 7, "the rest": 4}, "shares_of_the_lowest_empty_state_percent": {"Tl 6p": 81, "F 2p": 8, "In 5s": 3, "the rest": 8}}, "structure": {"cell": {"a": 9.303}, "sites": [["Tl", "4a", 0, 0, 0], ["Tl", "8c", 0.25, 0.25, 0.25], ["In", "4b", 0.5, 0.5, 0.5], ["F", "24e", 0.2776, 0, 0]], "relaxed_in": "r²SCAN", "starting_structure": "a calculated one from the Materials Cloud three-dimensional crystals database, as copied in the data set Massive Atomic Diversity"}, "ground_state": {"method": "r²SCAN", "program": "our DFT code", "energy_above_hull_meV_per_atom": 54, "magnetic_order": "none"}, "notes_on_the_results": {"notes": ["The remaining notes are on the crystal's structure and ground state.", "Another structure of this formula, one from Alexandria in space group P2_1/c, lies 54 meV per atom below the crystal."]}, "run_times": {"this_property": ["Our DFT code, r²SCAN single point with density of states (10 atoms, 5×5×5 k-mesh, 11×11×11 k-mesh for the density of states): 7 s on 16 vCPUs (AMD EPYC)."]}}